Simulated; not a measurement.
{"formula": "YAl7N8", "space_group": "Cm", "property": "quasiparticle band gap", "method": {"name": "G₀W₀ from r²SCAN, without phonons or spin–orbit coupling, but for the values that name the coupling", "program": "dft", "known_error": "In our tests on 44 semiconductors without heavy atoms, none an oxide, G₀W₀ from r²SCAN missed the measured band gap by 0.15 eV on average, and was more often too wide."}, "notes": ["Whether the gap is direct is left open, since the calculated cell is nearly 4 copies of a smaller one, whose bands it folds together.", "For the gap with spin–orbit coupling, each band edge is moved as the coupling moves it in r²SCAN.", "Excitons absorb light below this gap: by some tens of meV in a covalent semiconductor, by up to several tenths of an eV in an oxide, and by 1 to 4 eV where molecular ions or separate groups, such as NO₂⁻ or VO₄³⁻, hold them.", "The DFT code gives the quasiparticle levels, and our own scripts extrapolate them in plane waves and k-points and interpolate them onto a denser mesh of k-points."], "values": {"band_gap_eV": 5.04, "gap_type": null, "least_direct_gap_eV": null, "numerical_error_eV": 0.06, "quasiparticle_weight_at_valence_top": 0.79, "quasiparticle_weight_at_conduction_bottom": 0.83, "gap_between_the_same_states_in_r²SCAN_eV": 3.78, "gap_between_the_same_states_with_bare_exchange_eV": 11.7, "band_gap_with_spin_orbit_eV": 5.04}, "structure": {"cell": {"a": 10.182, "b": 6.377, "c": 7.505, "beta": 132.21}, "sites": [["Y", "2a", 0, 0, 0], ["Al", "2a", 0.0957, 0, 0.6747], ["Al", "2a", 0.5066, 0, 0.017], ["Al", "2a", 0.5782, 0, 0.6701], ["Al", "4b", 0.2526, 0.2555, 0.5069], ["Al", "4b", 0.3453, 0.2474, 0.1841], ["N", "2a", 0.219, 0, 0.0078], ["N", "2a", 0.285, 0, 0.6752], ["N", "2a", 0.7011, 0, 0.0124], ["N", "2a", 0.7467, 0, 0.6391], ["N", "4b", 0.0348, 0.2706, 0.1953], ["N", "4b", 0.4445, 0.2547, 0.5126]], "relaxed_in": "r²SCAN", "starting_structure": "an ordered model of a disordered alloy, made by putting other elements into a structure from the Materials Project or the Crystallography Open Database and relaxing it with the learned potential PET-OMat"}, "ground_state": {"method": "r²SCAN", "program": "dft", "energy_above_hull_meV_per_atom": 152, "band_gap_eV": 3.78, "magnetic_order": "none"}, "notes_on_the_results": {"notes": ["On 45 k-points, with the screening and the empty bands cut off at 100 eV, G₀W₀'s gap is an unconverged 4.76 eV. Extrapolating the mesh, from 24 and 45 points, changes that by −0.01 eV. Extrapolating the basis, by runs with harder PAW files and cutoffs of up to 260 eV on a coarser mesh, and by a remainder that is fitted to higher cutoffs in small cells, changes it by +0.29 eV. An edge lies between the mesh's points, where the correction is interpolated. The numerical error is about ±0.06 eV, mostly from the basis.", "Spin–orbit coupling changes r²SCAN's gap by under 0.02 eV."]}, "run_times": {"this_property": ["G₀W₀@r²SCAN quasiparticle energies with their ground state, 4 runs (16 atoms): from 8 s (4 k-points, 446 bands, 100 eV screening cutoff) to 41 s (24 k-points, 446 bands, 100 eV screening cutoff) on 4 vCPUs (AMD EPYC), summing to 92 s.", "G₀W₀@r²SCAN quasiparticle energies with their ground state, 2 runs (16 atoms): 22 s (4 k-points, 1,782 bands, 260 eV screening cutoff) and 56 s (45 k-points, 446 bands, 100 eV screening cutoff) on 16 vCPUs (AMD EPYC).", "r²SCAN single point with band energies, 2 runs (16 atoms, 45 k-points): 7 s (bands at 1 k-point) and 11 s (bands at 20 k-points) on 4 vCPUs.", "r²SCAN+SOC single point with band energies (16 atoms, 45 k-points, with a search for the band edges over many further k-points): 14 s on 16 vCPUs (AMD EPYC).", "Together these used 32 vCPU-minutes."]}}